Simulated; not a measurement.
{"formula": "CsTl2AsCl6", "space_group": "R-3", "property": "effective masses", "method": {"name": "r²SCAN+rVV10 without spin–orbit coupling or phonons, as the bare bands' conductivity masses, averaged over each edge's carriers at 300 K", "program": "The DFT code and BoltzTraP2 26.3.1"}, "notes": ["A carrier's mass is the harmonic mean over directions.", "The distance to the next band is the least at one k-point, among the states within 0.1 eV of the edge.", "A density-of-states mass gives the effective density of states at 300 K, and can lie under the conductivity mass where a band isn't parabolic.", "Spin–orbit coupling on its heavy atoms can change the masses markedly.", "Coordinates of k are in the reciprocal axes of the conventional cell.", "The remaining notes are on the crystal's structure and ground state.", "Without spin–orbit coupling, the gap in r²SCAN+rVV10 of a halide of Tl or Pb is typically about 10% too narrow.", "With spin–orbit coupling a gap in r²SCAN+rVV10 is usually too narrow, so it needn't be nearer the real one than the gap without."], "caution": "Some of these results are doubtful; see the notes after them.", "values": {"electron_mass_mₑ": 3.1, "electron_masses_by_direction_mₑ": {"in the ab plane": 3.0, "along c": 3.2}, "electron_density_of_states_mass_mₑ": 6.3, "effective_density_of_conduction_states_at_300_K_per_cm3": 3.9e+20, "conduction_bottom_at": "zone-boundary point k = (0.5, 0, 0.5)", "distance_to_the_next_conduction_band_eV": 0.0, "hole_mass_mₑ": 3.4, "hole_masses_by_direction_mₑ": {"in the ab plane": 3.3, "along c": 3.8}, "hole_density_of_states_mass_mₑ": 3.1, "effective_density_of_valence_states_at_300_K_per_cm3": 1.4e+20, "valence_top_at": "zone-boundary point k = (0, 0, 1.5)", "distance_to_the_next_valence_band_eV": 0.47}, "structure": {"cell": {"a": 8.219, "c": 16.764}, "sites": [["Cs", "3a", 0, 0, 0], ["Tl", "6c", 0, 0, 0.2697], ["As", "3b", 0, 0, 0.5], ["Cl", "18f", 0.0153, 0.2548, 0.5866]], "relaxed_in": "r²SCAN+rVV10", "starting_structure": "a calculated one from the Alexandria database"}, "ground_state": {"method": "r²SCAN+rVV10", "program": "dft", "energy_above_hull_meV_per_atom": 87, "magnetic_order": "none"}, "notes_on_the_results": {"notes": ["The remaining notes are on the crystal's structure and ground state.", "The crystal's relaxation began in space group R3 with 10 atoms in the primitive cell, and ended within 0.03 Å of the higher symmetry of space group R-3."], "on_the_method": {"known_error": "We have no test on bands as narrow as its electrons' and holes', whose masses depend strongly on the functional, and whose real carriers often hop as small polarons."}}, "run_times": {"this_property": ["r²SCAN+rVV10 single point with band energies, 2 runs (10 atoms, 32 k-points): 10 s (bands at 28 k-points) and 16 s (bands at 30 k-points) on 4 vCPUs.", "r²SCAN+rVV10 single point with band energies, 4 runs (10 atoms, 32 k-points): from 16 s (bands at 320 k-points) to 21 s (bands at 232 k-points) on 16 vCPUs (Intel Xeon), summing to 73 s.", "BoltzTraP2, band interpolation and Boltzmann transport (10 atoms, 4 bands, 514 irreducible k-points): 11 s on 4 vCPUs (AMD EPYC).", "Together these used 22 vCPU-minutes."]}}